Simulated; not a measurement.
{"formula": "K2Np(BO3)2", "space_group": "R-3m", "property": "relaxed structure and formation energy", "method": {"name": "r²SCAN", "program": "dft", "known_error": "On compounds of Pa to Cm in our tests, with or without rVV10, it missed over 50 measured formation enthalpies by 0.07 to 0.08 eV per atom and 147 volumes by 2.2% on average."}, "notes": ["A learned potential took the relaxation's first steps, and DFT finished it. No distortion of lower symmetry was looked for, except any that an order of spins or orbitals brings, so the crystal may be unstable against one.", "The values with spin–orbit coupling rest on a further run, with no atom moved and the spins started along c. All the others leave it out. With Pa to Cm we haven't tested the coupling's effect on the formation energy against measurement, and it can differ much between functionals and between programs.", "The hull is built from a list of measured and predicted phases of these elements, in the same method. Most of those were relaxed by a learned potential and then loosely by DFT, which in a few left the potential's cell as it was.", "In our tests the cohesive energies of Th to Cm missed by up to 1 eV per atom.", "The formation energy is relative to bcc K, α-Np, α-rhombohedral B and O₂ molecules.", "Our list of phases has no other structure of this formula, so none was compared.", "A partly filled 5f shell has several states in r²SCAN, and a calculation can end in one that is up to 0.1 eV per atom above the lowest, with another gap and another ranking of the magnetic orders.", "The moments on neptunium are the spins alone, without the orbital moment, which opposes the spin and is usually as large or larger. The real moments on neptunium, and their order, may be quite different, or they may vanish.", "Neptunium has no stable isotope, so this crystal is radioactive.", "Its gap is called direct or indirect in the zone of the magnetic cell, which is twice as large as the crystal's primitive cell and folds its bands. r²SCAN puts the filled 5f levels of neptunium too high and the empty ones too low, so the real gap may be much wider than r²SCAN's, as it was by 1.5 to 2 eV in our tests of three dioxides.", "With spin–orbit coupling a gap in r²SCAN is usually too narrow, so it needn't be nearer the real one than the gap without.", "r²SCAN can choose the wrong magnetic order, or give one to a crystal that really has none."], "caution": "Some of these results are doubtful; see the notes after them.", "structure": {"cell": {"a": 5.461, "c": 17.993}, "sites": [["K", "6c", 0, 0, 0.2084], ["Np", "3a", 0, 0, 0], ["B", "6c", 0, 0, 0.4088], ["O", "18h", 0.1457, 0.8543, 0.5909]], "relaxed_in": "r²SCAN", "before_relaxation": {"source": "a calculated one from the Alexandria database", "space_group": "R-3m", "cell": {"a": 5.504, "c": 18.335}, "sites": [["K", "6c", 0, 0, 0.2099], ["Np", "3a", 0, 0, 0], ["B", "6c", 0, 0, 0.4065], ["O", "18h", 0.1457, 0.8543, 0.5931]]}}, "values": {"formation_energy_eV_per_atom": -2.775, "energy_above_hull_meV_per_atom": 25, "cohesive_energy_eV_per_atom": 6.0, "band_gap_eV": 1.67, "gap_is_direct": true, "least_direct_gap_eV": 1.67, "density_g_per_cm3": 4.64, "volume_Å3_per_atom": 14.08, "magnetic_order": "antiferromagnetic", "kind_of_order_is_decided_in_this_method": false, "net_moment_μB_per_formula_unit": 0.0, "formation_energy_with_spin_orbit_eV_per_atom": -2.776, "band_gap_with_spin_orbit_eV": 1.52, "dimensions_of_bonding": 3, "is_polar": false, "nearest_neighbours_Å": {"B–O": 1.38, "Np–O": 2.24, "K–O": 2.88}, "neighbours": {"K": "9 O (6 at 2.88 and 3 at 2.97 Å)", "Np": "6 O at 2.24 Å [NpO₆ octahedron, angles 87 to 93°]", "B": "3 O at 1.38 Å", "O": "1 B at 1.38 Å, 1 Np at 2.24 Å and 3 K (2 at 2.88 and 1 at 2.97 Å)"}, "shortest_distances_of_other_pairs_Å": {"K–B": 3.28, "K–K": 3.49, "K–Np": 3.75}, "lowest_mixture_of_other_formulas": [{"formula": "KBO2", "space_group": "R-3c", "share_of_atoms": 0.727, "formation_energy_eV_per_atom": -2.467, "structure_is_from": "the Materials Project"}, {"formula": "NpO2", "space_group": "Fm-3m", "share_of_atoms": 0.273, "formation_energy_eV_per_atom": -3.689, "structure_is_from": "the Materials Project"}], "energy_above_that_mixture_meV_per_atom": 25}, "notes_on_the_results": {"notes": ["The lowest orders that were compared lie within 1 meV per magnetic atom of each other, so in this method the crystal would order only below about 10 K, if at all, unless other pairs of spins couple more strongly.", "Through its 6 O, Np shares corners with 6 B. Through its 3 O, B shares corners with 3 Np. That count leaves out K.", "The magnetic order is undecided, since the lowest states are too close to rank with confidence."]}, "run_times": {"relaxation_and_ground_state": ["The learned potential PET-OMat, first guess at the structure, which DFT may not use (11 atoms): 8 s on 4 vCPUs (AMD EPYC).", "r²SCAN single point, 8 runs: from 7 s (11 atoms, 108 k-points, light settings) to 44 s (11 atoms, 320 k-points, spin-polarised) on 4 vCPUs (Intel Xeon), summing to 2.7 min.", "r²SCAN single point, 3 runs (22 atoms, spin-polarised): from 10 s (54 k-points, light settings) to 37 s (160 k-points) on 16 vCPUs (Intel Xeon), summing to 58 s.", "r²SCAN relaxation (11 atoms, 108 k-points, spin-polarised, 7 steps): 35 s on 16 vCPUs (Intel Xeon).", "r²SCAN single point with band energies, 3 runs (22 atoms, spin-polarised): from 9 s (24 k-points, bands at 11 k-points) to 31 s (160 k-points, bands at 75 k-points) on 16 vCPUs (AMD EPYC), summing to 62 s.", "r²SCAN+SOC single point with band energies, 2 runs (22 atoms, 24 k-points): 45 s (bands at 11 k-points) and 19 min (with a search for the band edges over many further k-points) on 16 vCPUs.", "Together these used 6.1 vCPU-hours."]}}